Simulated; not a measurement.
{"formula": "PbSn3S6", "space_group": "P2_1/m", "property": "electric field gradients and quadrupole couplings", "method": {"name": "r²SCAN+rVV10", "program": "dft", "known_error": "In our tests on 74 crystals, 83 quadrupole couplings of various elements lay typically 10% from the measured ones, and within 25% four times in five, though small ones can be far off."}, "notes": ["The gradients are for atoms at rest. Vzz is the tensor's principal value of largest size. A coupling is the size of eQVzz/h, for the isotope's tabulated quadrupole moment Q (Stone, IAEA, INDC(NDS)-0833, 2021). A site's number counts its element's sites in the structure's order.", "Spin–orbit coupling is left out, which can move the gradients at and beside Pb and Sn. In our tests it moved some heavy elements' by next to nothing, and Bi's in Bi₂Se₃ by over half.", "We haven't compared a gradient at Pb with measurement, so the known error doesn't cover it.", "The remaining notes are on the crystal's structure and ground state.", "Without spin–orbit coupling, the gap in r²SCAN+rVV10 of a compound of Pb, Bi or Po can be far wider than the real one, as it is in PbTe and Bi₂Te₃."], "caution": "Some of these results are doubtful; see the notes after them.", "structure": {"cell": {"a": 13.116, "b": 3.78, "c": 11.358, "beta": 120.55}, "sites": [["Pb", "2e", 0.2228, 0.25, 0.4499], ["Sn", "2e", 0.2175, 0.25, 0.7645], ["Sn", "2e", 0.4763, 0.25, 0.3015], ["Sn", "2e", 0.9127, 0.25, 0.0602], ["S", "2e", 0.1346, 0.25, 0.1157], ["S", "2e", 0.4035, 0.25, 0.7435], ["S", "2e", 0.6305, 0.25, 0.5588], ["S", "2e", 0.712, 0.25, 0.0451], ["S", "2e", 0.8718, 0.25, 0.4064], ["S", "2e", 1.0178, 0.25, 0.7628]], "relaxed_in": "r²SCAN+rVV10", "starting_structure": "a calculated one from the Alexandria database"}, "values": {"sites": {"Pb": {"Vzz_1e21_V_per_m2": 26.3, "asymmetry": 0.44}, "Sn1": {"Vzz_1e21_V_per_m2": -4.68, "asymmetry": 0.65}, "Sn2": {"Vzz_1e21_V_per_m2": -15.0, "asymmetry": 0.25}, "Sn3": {"Vzz_1e21_V_per_m2": 1.88, "asymmetry": 0.76}, "S1": {"Vzz_1e21_V_per_m2": 5.03, "asymmetry": 0.76, "Vzz_axis": "along b", "isotope": "33S", "quadrupole_coupling_size_MHz": 8.44, "highest_NQR_line_MHz": 4.61}, "S2": {"Vzz_1e21_V_per_m2": 10.4, "asymmetry": 0.52, "Vzz_axis": "towards a neighbouring Sn", "isotope": "33S", "quadrupole_coupling_size_MHz": 17.5, "highest_NQR_line_MHz": 9.11}, "S3": {"Vzz_1e21_V_per_m2": -1.81, "asymmetry": 0.91, "Vzz_axis": "along b", "isotope": "33S", "quadrupole_coupling_size_MHz": 3.04, "highest_NQR_line_MHz": 1.72}, "S4": {"Vzz_1e21_V_per_m2": -6.82, "asymmetry": 0.29, "Vzz_axis": "at 67° to its shortest bond (to Sn)", "isotope": "33S", "quadrupole_coupling_size_MHz": 11.4, "highest_NQR_line_MHz": 5.8}, "S5": {"Vzz_1e21_V_per_m2": -10.6, "asymmetry": 0.92, "Vzz_axis": "along a", "isotope": "33S", "quadrupole_coupling_size_MHz": 17.8, "highest_NQR_line_MHz": 10.1}, "S6": {"Vzz_1e21_V_per_m2": 4.78, "asymmetry": 0.71, "Vzz_axis": "along b", "isotope": "33S", "quadrupole_coupling_size_MHz": 8.03, "highest_NQR_line_MHz": 4.34}}}, "ground_state": {"method": "r²SCAN+rVV10", "program": "dft", "energy_above_hull_meV_per_atom": 61, "magnetic_order": "none"}, "notes_on_the_results": {"notes": ["By Löwdin's projections, S2's p orbital along the axis of Vzz holds 1.37 electrons, and the two across it 1.63 each on average; S4's p orbital along the axis of Vzz holds 1.65 electrons, and the two across it 1.46 each on average; S5's p orbital along the axis of Vzz holds 1.74 electrons, and the two across it 1.44 each on average. These counts move charge from anions to cations, so they compare only between sites with like neighbours, and to about 0.03 electron. In our tests such counts followed large changes of a gradient, but not always those of about 10%.", "Where the asymmetry is near 1, Vzz's sign and axis say little.", "The remaining notes are on the crystal's structure and ground state.", "The crystal's relaxation moved far from the starting structure."]}, "run_times": {"this_property": ["r²SCAN+rVV10 single point with electric field gradients (20 atoms, 84 k-points): 14 s on 16 vCPUs (Intel Xeon).", "r²SCAN+rVV10 single point (20 atoms, 84 k-points): 29 s on 16 vCPUs (Intel Xeon).", "Together these used 11 vCPU-minutes."]}}